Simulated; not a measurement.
{"formula": "SrCaAg2", "space_group": "Amm2", "property": "plasma frequency and Fermi velocity", "method": {"name": "r²SCAN", "program": "The DFT code and BoltzTraP2 26.3.1", "known_error": "In our tests on 28 metals, its plasma frequencies missed the measured ones by 13% in the median and were mostly too high, most of all in the magnets Fe and FeSn, at 1.7 and 2.6 times the measured."}, "notes": ["BoltzTraP2 interpolated the bands from 302 irreducible k-points. The sums over the Fermi surface are at 300 K, without spin–orbit coupling. The plasma frequency is Drude's, unscreened. All electrons are taken to have one mean free path λ, which isn't calculated. Correlations that make electrons heavier are left out."], "values": {"plasma_frequency_eV": 4.49, "rms_fermi_velocity_1e5_m_per_s": 5.91, "resistivity_times_mean_free_path_1e-16_ohm_m2": 16.1, "lowest_plasma_frequency_eV": 4.02, "highest_plasma_frequency_eV": 5.21, "resistivity_times_mean_free_path_along_best_axis_1e-16_ohm_m2": 12.8, "resistivity_times_mean_free_path_along_worst_axis_1e-16_ohm_m2": 19.5}, "structure": {"cell": {"a": 4.699, "b": 4.289, "c": 11.609}, "sites": [["Sr", "2a", 0, 0, 0], ["Ca", "2b", 0.5, 0, 0.2812], ["Ag", "2a", 0, 0, 0.7166], ["Ag", "2b", 0.5, 0, 0.5765]], "relaxed_in": "r²SCAN", "starting_structure": "a calculated one from the Alexandria database"}, "ground_state": {"method": "r²SCAN", "program": "dft", "energy_above_hull_meV_per_atom": 12, "magnetic_order": "none"}, "notes_on_the_results": {"notes": ["The plasma frequency is 5.21 eV along a, 4.14 along b and 4.02 along c, with a root mean square of 4.49. On their own k-mesh, these sums have 0.64 states per eV and atom at the Fermi level.", "The resistivity times λ is 12.8 × 10⁻¹⁶ Ω m² along a, 17.6 along b and 19.5 along c, with a harmonic mean of 16.1."]}, "run_times": {"this_property": ["r²SCAN single point with band energies, 3 runs (4 atoms, 420 k-points): from 17 s (bands at 132 k-points) to 31 s (bands at 320 k-points) on 4 vCPUs (AMD EPYC), summing to 67 s.", "BoltzTraP2, band interpolation and Boltzmann transport, 2 runs (4 atoms, 4 bands): 8 s (132 irreducible k-points) and 9 s (302 irreducible k-points) on 4 vCPUs (AMD EPYC).", "Together these used 5.6 vCPU-minutes."]}}